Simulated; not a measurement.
{"formula": "YIn2AlS6", "space_group": "C2/c", "property": "relaxed structure and formation energy", "method": {"name": "r²SCAN+rVV10", "program": "dft"}, "notes": ["A learned potential took the relaxation's first steps, and DFT finished it. No distortion of lower symmetry was looked for, except any that an order of spins or orbitals brings, so the crystal may be unstable against one.", "The hull is built from a list of measured and predicted phases of these elements, in the same method. Most of those were relaxed by a learned potential and then loosely by DFT, which in a few left the potential's cell as it was.", "In our tests the cohesive energies of 22 transition metals missed by 0.4 eV per atom on average, and a compound carries its elements' errors in proportion.", "A label such as S1 counts that element's sites, in the structure's order.", "Our list of phases has no other structure of this formula, so none was compared.", "The gap in r²SCAN+rVV10 is typically 20 to 30% too narrow, by our tests."], "structure": {"cell": {"a": 11.855, "b": 13.135, "c": 6.74, "beta": 111.67}, "sites": [["Y", "4e", 0, 0.0985, 0.25], ["In", "8f", 0.1224, 0.4131, 0.1566], ["Al", "4e", 0, 0.8272, 0.25], ["S", "8f", 0.1215, 0.2287, 0.0741], ["S", "8f", 0.1192, 0.411, 0.526], ["S", "8f", 0.1295, 0.0659, 0.6726]], "relaxed_in": "r²SCAN+rVV10", "before_relaxation": {"source": "a calculated one from the Alexandria database", "space_group": "C2/c", "cell": {"a": 12.077, "b": 13.308, "c": 6.837, "beta": 111.73}, "sites": [["Y", "4e", 0, 0.0959, 0.25], ["In", "8f", 0.1189, 0.4119, 0.1515], ["Al", "4e", 0, 0.8301, 0.25], ["S", "8f", 0.1178, 0.2282, 0.0717], ["S", "8f", 0.1207, 0.4141, 0.5209], ["S", "8f", 0.1284, 0.0653, 0.6721]]}}, "values": {"formation_energy_eV_per_atom": -1.224, "energy_above_hull_meV_per_atom": 91, "cohesive_energy_eV_per_atom": 4.41, "band_gap_eV": 2.12, "gap_is_direct": false, "least_direct_gap_eV": 2.34, "density_g_per_cm3": 3.66, "volume_Å3_per_atom": 24.38, "magnetic_order": "none", "dimensions_of_bonding": 3, "is_polar": false, "nearest_neighbours_Å": {"Al–S": 2.25, "In–S": 2.47, "Y–S": 2.72}, "neighbours": {"Y": "6 S (2 at 2.72, 2 at 2.77 and 2 at 2.81 Å) [YS₆ octahedron, angles 79 to 111°]", "In": "5 S at 2.47 to 2.75 Å", "Al": "4 S (2 at 2.25 and 2 at 2.28 Å) [AlS₄, with angles of 100, 103, 104 and 142°]", "S1": "1 Al at 2.25 Å, 1 In at 2.48 Å and 1 Y at 2.77 Å", "S2": "3 In (1 at 2.47, 1 at 2.50 and 1 at 2.67 Å)", "S3": "1 Al at 2.28 Å, 2 Y at 2.72 and 2.81 Å and 1 In at 2.75 Å"}, "shortest_distances_of_other_pairs_Å": {"Y–Al": 3.51, "In–In": 3.56}, "lowest_mixture_of_other_formulas": [{"formula": "In2S3", "space_group": "I4_1/amd", "share_of_atoms": 0.5, "formation_energy_eV_per_atom": -0.772, "structure_is_from": "the Materials Project"}, {"formula": "Y3Al5S12", "space_group": "Ia-3d", "share_of_atoms": 0.267, "formation_energy_eV_per_atom": -1.711, "structure_is_from": "Alexandria"}, {"formula": "Y9Al5S21", "space_group": "R3", "share_of_atoms": 0.233, "formation_energy_eV_per_atom": -2.024, "structure_is_from": "the Materials Project"}], "energy_above_that_mixture_meV_per_atom": 91}, "notes_on_the_results": {"notes": ["Through its 6 S, Y shares edges with 2 Y and 3 Al, and corners with 6 In. Through its 5 S, In shares edges with 2 In, and corners with 3 Y, 2 In (In–S–In 110°) and 2 Al. Through its 4 S, Al shares edges with 3 Y, and corners with 4 In.", "The formation energy is relative to hcp Y (ferromagnetic in r²SCAN+rVV10, unlike the real metal; the moments lower that metal by about 40 meV per Y atom), fcc In, fcc Al and orthorhombic S₈.", "No moments survive from a start with parallel spins.", "The band gap is indirect, from Γ to the zone-boundary point k = (0, 1, 0). The least direct gap lies at Γ. Here k is in the reciprocal axes of the conventional cell."], "on_the_method": {"known_error": "On compounds with a large volume per atom in our tests, it missed measured formation enthalpies by 0.06 eV per atom and volumes by 1.7% on average. Its competing phases and elements may have used any of our builds. Put on one zero, their energies agreed within 0.13 meV per atom in nine of ten, but about one magnetic run in fifty ended in another state."}}, "run_times": {"relaxation_and_ground_state": ["The learned potential PET-MAD, first guess at the structure, which DFT may not use (20 atoms): 14 s on 4 vCPUs (AMD EPYC).", "r²SCAN+rVV10 single point, 2 runs (20 atoms): 9 s (24 k-points, spin-polarised) and 11 s (90 k-points) on 16 vCPUs (AMD EPYC).", "r²SCAN+rVV10 relaxation (20 atoms, 24 k-points, 7 steps): 11 s on 16 vCPUs (AMD EPYC).", "r²SCAN+rVV10 single point with band energies, 2 runs (20 atoms, 24 k-points): 11 s (bands at 20 k-points) and 14 s (bands at 68 k-points) on 16 vCPUs (AMD EPYC).", "Together these used 16 vCPU-minutes."]}}